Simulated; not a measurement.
{"formula": "Li2LaAcF8", "space_group": "I-4", "property": "electric field gradients and quadrupole couplings", "method": {"name": "r²SCAN", "program": "dft", "known_error": "In our tests on 74 crystals, 83 quadrupole couplings of various elements lay typically 10% from the measured ones, and within 25% four times in five, though small ones can be far off."}, "notes": ["The gradients are for atoms at rest. Vzz is the tensor's principal value of largest size. A coupling is the size of eQVzz/h, for the isotope's tabulated quadrupole moment Q (Stone, IAEA, INDC(NDS)-0833, 2021). A site's number counts its element's sites in the structure's order.", "We haven't compared a gradient at Ac with measurement, so the known error doesn't cover it.", "The values leave out spin–orbit coupling.", "The remaining notes are on the crystal's structure and ground state.", "The gap of a halide in r²SCAN is typically 25 to 35% too narrow, by our tests.", "With spin–orbit coupling a gap in r²SCAN is usually too narrow, so it needn't be nearer the real one than the gap without."], "values": {"sites": {"Li1": {"Vzz_1e21_V_per_m2": 0.101, "asymmetry": 0.0, "isotope": "7Li", "quadrupole_coupling_size_MHz": 0.097, "highest_NQR_line_MHz": 0.049}, "Li2": {"Vzz_1e21_V_per_m2": 0.021, "asymmetry": 0.0, "isotope": "7Li", "quadrupole_coupling_size_MHz": 0.02, "highest_NQR_line_MHz": 0.01}, "La": {"Vzz_1e21_V_per_m2": -7.11, "asymmetry": 0.0, "Vzz_axis": "along c", "isotope": "139La", "quadrupole_coupling_size_MHz": 35.4, "highest_NQR_line_MHz": 7.59}, "Ac": {"Vzz_1e21_V_per_m2": -22.2, "asymmetry": 0.0}, "F1": {"Vzz_1e21_V_per_m2": -2.13, "asymmetry": 0.68}, "F2": {"Vzz_1e21_V_per_m2": -2.44, "asymmetry": 0.28}}}, "structure": {"cell": {"a": 5.349, "c": 11.914}, "sites": [["Li", "2a", 0, 0, 0], ["Li", "2c", 0, 0.5, 0.25], ["La", "2b", 0, 0, 0.5], ["Ac", "2d", 0, 0.5, 0.75], ["F", "8g", 0.1388, 0.2289, 0.3312], ["F", "8g", 0.1512, 0.7277, 0.9242]], "relaxed_in": "r²SCAN", "starting_structure": "a calculated one from the Alexandria database"}, "ground_state": {"method": "r²SCAN", "program": "dft", "energy_above_hull_meV_per_atom": 59, "magnetic_order": "none"}, "run_times": {"this_property": ["r²SCAN single point with electric field gradients (12 atoms, 245 k-points): 29 s on 4 vCPUs (Intel Xeon)."]}}